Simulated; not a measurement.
{"series": "Molecular crystals with Ge bonded to C, and no metal", "what_changes": "the molecule", "about": "These values are gathered from the members' own records, and the series may have further members that aren't given here. A pair of members is compared in the methods that have both. The methods disagree on it if two put it in opposite orders, each by more than any stated margin, and it's otherwise too close to tell if one is within that margin. Signs are counted likewise. A percentage is null where the mean size is within the margin. Agreement between methods doesn't show that they're right.", "quantities": [{"quantity": "the static energy of sublimation, in kJ/mol", "methods_and_checks": ["Plane-wave PAW DFT in VASP 6.6.1, at 520 eV, without spin–orbit coupling. rev-vdW-DF2 relaxed the crystal, with its cell and in its starting symmetry unless a mode at Γ proved clearly unstable, and the free molecule. r²SCAN-D4, r²SCAN+rVV10 and, in all but the dearest crystals, PBE0-D4 are single points on those structures. The compound is taken to stay this crystal and to evaporate whole: melting, other crystal forms, the loss of a ligand and decomposition weren't calculated, so a value doesn't show that it can be sublimed. In a check against measurements, rev-vdW-DF2 met our marks for enthalpies and temperatures, but missed our mark for changes between like compounds. They're mostly halides, carbonyls, cyclopentadienyls and β-diketonates, with no amide or alkoxide. Some vibrations, single points and gases' shapes were redone after its first scores. On 69 measured crystals the enthalpy's mean error was 13% in rev-vdW-DF2, 13% in r²SCAN-D4, 19% in r²SCAN+rVV10 and 11% in PBE0-D4, with biases of +8%, +3%, +17% and +3%. Part of that is the measurements', as two of one compound differ by 13% on average, in the 39 that have several. In rev-vdW-DF2 the change between 92 like pairs was off by 14 kJ/mol (81% of its mean size), with the right sign in 40 of the 53 changes of 10 kJ/mol or more. On 29, the kelvins at which a measured pressure is reached were off by 8%, 12%, 8% and 12%, in that order of methods, and the pressures by a mean 1.0, 1.6, 1.0 and 1.7 powers of ten. For the 16 metal-organics, hypothetical packings included, log10 of the calculated pressure over the measured one averaged +1.2, +1.9, +0.1 and +2.4, and 9 M(acac)3's entropies of sublimation were 12 to 20% too high, which r²SCAN+rVV10's high enthalpies offset. Hypothetical packings were off by 24% in 25 enthalpies and 15% in 6 temperatures, in rev-vdW-DF2. The worst temperature, ZrBr4's, was off by -44%."], "members": [{"member": "C5H10Ge (C#[C][Ge]([CH3])([CH3])[CH3]) in P2_1, hypothetical, packed as its analogue in COD 2201329", "rev-vdW-DF2": 55.1, "r²SCAN-D4": 50.9, "r²SCAN+rVV10": 55.0, "PBE0-D4": 54.5}, {"member": "C4H11ClGe ([CH3][Ge]([CH3])([CH3])[CH2]Cl) in Pna2_1, hypothetical, packed as its analogue in COD 2203530", "rev-vdW-DF2": 60.3, "r²SCAN-D4": 54.7, "r²SCAN+rVV10": 60.1, "PBE0-D4": 56.8}, {"member": "C8H12Ge (C=[CH][Ge]([CH]=C)([CH]=C)[CH]=C) in Pbca, hypothetical, packed as its analogue in COD 2006355", "rev-vdW-DF2": 68.1, "r²SCAN-D4": 66.1, "r²SCAN+rVV10": 70.8, "PBE0-D4": 66.8}, {"member": "C4H9F3Ge ([CH3][Ge]([CH3])([CH3])[C](F)(F)F) in P2_1/m, hypothetical, packed as its analogue in COD 7221524", "rev-vdW-DF2": 54.4, "r²SCAN-D4": 51.4, "r²SCAN+rVV10": 58.5, "PBE0-D4": 49.7}, {"member": "C8H18Ge2 ([CH3][Ge]([CH3])([CH3])[C]#[C][Ge]([CH3])([CH3])[CH3]) in P2_1/c, hypothetical, packed as its analogue in COD 2006827", "note": "Free C8H18Ge2 has 1 mode under 15 cm⁻¹ in size. Unless it's only a group's turning, such a mode swings too far in the harmonic model, and each may overstate the pressure two to four times.", "rev-vdW-DF2": 82.0, "r²SCAN-D4": 76.0, "r²SCAN+rVV10": 81.9, "PBE0-D4": 80.8}], "agreement": {"margin": 2.0, "all methods": {"on_each_member's_sign": {"agree": 5, "disagree": 0}, "on_each_pair's_order": {"agree": 8, "disagree": 1, "too_close_to_tell": 1}}, "r²SCAN-D4 against rev-vdW-DF2": {"on_each_member's_sign": {"agree": 5, "disagree": 0}, "on_each_pair's_order": {"agree": 9, "disagree": 0, "too_close_to_tell": 1}, "mean_difference": -4.16, "mean_absolute_difference_as_percent_of_the_mean_size": 6.5, "mean_absolute_difference_in_changes_between_members_as_percent_of_their_mean_size": 15.5}, "r²SCAN+rVV10 against rev-vdW-DF2": {"on_each_member's_sign": {"agree": 5, "disagree": 0}, "on_each_pair's_order": {"agree": 8, "disagree": 0, "too_close_to_tell": 2}, "mean_difference": 1.28, "mean_absolute_difference_as_percent_of_the_mean_size": 2.3, "mean_absolute_difference_in_changes_between_members_as_percent_of_their_mean_size": 16.7}, "PBE0-D4 against rev-vdW-DF2": {"on_each_member's_sign": {"agree": 5, "disagree": 0}, "on_each_pair's_order": {"agree": 9, "disagree": 0, "too_close_to_tell": 1}, "mean_difference": -2.26, "mean_absolute_difference_as_percent_of_the_mean_size": 3.5, "mean_absolute_difference_in_changes_between_members_as_percent_of_their_mean_size": 15.4}}}, {"quantity": "the temperature at which the crystal's vapour pressure is 133 Pa, in K", "methods_and_checks": ["Plane-wave PAW DFT in VASP 6.6.1, at 520 eV, without spin–orbit coupling. rev-vdW-DF2 relaxed the crystal, with its cell and in its starting symmetry unless a mode at Γ proved clearly unstable, and the free molecule. r²SCAN-D4, r²SCAN+rVV10 and, in all but the dearest crystals, PBE0-D4 are single points on those structures. The compound is taken to stay this crystal and to evaporate whole: melting, other crystal forms, the loss of a ligand and decomposition weren't calculated, so a value doesn't show that it can be sublimed. Every method shares rev-vdW-DF2's harmonic vibrations. The crystal has no thermal expansion or disorder, which overstates the entropy of sublimation and the pressure. The gas is ideal, with one conformer and any mirror image. Above its melting point the real pressure is the liquid's, which is lower. In a check against measurements, rev-vdW-DF2 met our marks for enthalpies and temperatures, but missed our mark for changes between like compounds. They're mostly halides, carbonyls, cyclopentadienyls and β-diketonates, with no amide or alkoxide. Some vibrations, single points and gases' shapes were redone after its first scores. On 69 measured crystals the enthalpy's mean error was 13% in rev-vdW-DF2, 13% in r²SCAN-D4, 19% in r²SCAN+rVV10 and 11% in PBE0-D4, with biases of +8%, +3%, +17% and +3%. Part of that is the measurements', as two of one compound differ by 13% on average, in the 39 that have several. In rev-vdW-DF2 the change between 92 like pairs was off by 14 kJ/mol (81% of its mean size), with the right sign in 40 of the 53 changes of 10 kJ/mol or more. On 29, the kelvins at which a measured pressure is reached were off by 8%, 12%, 8% and 12%, in that order of methods, and the pressures by a mean 1.0, 1.6, 1.0 and 1.7 powers of ten. For the 16 metal-organics, hypothetical packings included, log10 of the calculated pressure over the measured one averaged +1.2, +1.9, +0.1 and +2.4, and 9 M(acac)3's entropies of sublimation were 12 to 20% too high, which r²SCAN+rVV10's high enthalpies offset. Hypothetical packings were off by 24% in 25 enthalpies and 15% in 6 temperatures, in rev-vdW-DF2. The worst temperature, ZrBr4's, was off by -44%."], "members": [{"member": "C4H11ClGe ([CH3][Ge]([CH3])([CH3])[CH2]Cl) in Pna2_1, hypothetical, packed as its analogue in COD 2203530", "rev-vdW-DF2": 232.0, "r²SCAN-D4": 209.0, "r²SCAN+rVV10": 232.0, "PBE0-D4": 218.0}, {"member": "C4H9F3Ge ([CH3][Ge]([CH3])([CH3])[C](F)(F)F) in P2_1/m, hypothetical, packed as its analogue in COD 7221524", "rev-vdW-DF2": 220.0, "r²SCAN-D4": 207.0, "r²SCAN+rVV10": 238.0, "PBE0-D4": 199.0}, {"member": "C8H18Ge2 ([CH3][Ge]([CH3])([CH3])[C]#[C][Ge]([CH3])([CH3])[CH3]) in P2_1/c, hypothetical, packed as its analogue in COD 2006827", "note": "Free C8H18Ge2 has 1 mode under 15 cm⁻¹ in size. Unless it's only a group's turning, such a mode swings too far in the harmonic model, and each may overstate the pressure two to four times.", "rev-vdW-DF2": 280.0, "r²SCAN-D4": 258.0, "r²SCAN+rVV10": 280.0, "PBE0-D4": 276.0}], "agreement": {"margin": 5.0, "all methods": {"on_each_member's_sign": {"agree": 3, "disagree": 0}, "on_each_pair's_order": {"agree": 2, "disagree": 1}}, "r²SCAN-D4 against rev-vdW-DF2": {"on_each_member's_sign": {"agree": 3, "disagree": 0}, "on_each_pair's_order": {"agree": 2, "disagree": 0, "too_close_to_tell": 1}, "mean_difference": -19.3, "mean_absolute_difference_as_percent_of_the_mean_size": 7.9, "mean_absolute_difference_in_changes_between_members_as_percent_of_their_mean_size": 16.7}, "r²SCAN+rVV10 against rev-vdW-DF2": {"on_each_member's_sign": {"agree": 3, "disagree": 0}, "on_each_pair's_order": {"agree": 2, "disagree": 1}, "mean_difference": 6.0, "mean_absolute_difference_as_percent_of_the_mean_size": 2.5, "mean_absolute_difference_in_changes_between_members_as_percent_of_their_mean_size": 30.0}, "PBE0-D4 against rev-vdW-DF2": {"on_each_member's_sign": {"agree": 3, "disagree": 0}, "on_each_pair's_order": {"agree": 3, "disagree": 0}, "mean_difference": -13.0, "mean_absolute_difference_as_percent_of_the_mean_size": 5.3, "mean_absolute_difference_in_changes_between_members_as_percent_of_their_mean_size": 28.3}}}]}